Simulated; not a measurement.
{"formula": "BiCu3S3", "space_group": "P2_12_12_1", "property": "the optical frequencies, with the atoms that move in each", "method": {"name": "lattice dynamics at Γ, starting from the crystal as relaxed in AM05", "program": "VASP 6.6.1", "run_in": "AM05", "as_run": ["VASP calculated the vibrations at Γ from displacements in AM05, for the relaxed crystal."], "in_general": "The harmonic frequencies at the zone centre of the primitive cell are calculated in the ground state's own method and magnetic order, for a metal or an insulator. They leave out the longitudinal shift, anharmonicity and the rest of the zone, so they can't show that a crystal is stable. Against 15 or more crystals' measurements, r²SCAN's and HSE06's highest frequency was typically 2 or 3% off, more if soft. Our DFT code gives the force constants, or VASP the forces on displaced atoms, from which our own scripts take them. The scripts impose the crystal's symmetry and the acoustic sum rule, and find the modes."}, "notes": ["VASP calculated the vibrations at Γ from displacements in AM05, for the relaxed crystal."], "values": {"lowest_optical_vibration_at_Γ_in_cm⁻¹": 25, "highest_vibration_at_Γ_without_the_longitudinal_shift_in_cm⁻¹": 357}, "structure": {"cell": {"a": 6.571, "b": 7.421, "c": 10.491}, "sites": [["Bi", "4a", 0.1278, 0.1736, 0.2598], ["Cu", "4a", 0.0208, 0.5488, 0.544], ["Cu", "4a", 0.0506, 0.1952, 0.5997], ["Cu", "4a", 0.1212, 0.3685, 0.9172], ["S", "4a", 0.0962, 0.8051, 0.4261], ["S", "4a", 0.1099, 0.8207, 0.0686], ["S", "4a", 0.1204, 0.5515, 0.7473]], "relaxed_in": "AM05", "starting_structure": "a measured one from the Crystallography Open Database"}, "notes_on_the_results": {"notes": ["Optical vibrations at Γ in cm⁻¹, each with the element that has the largest share of its kinetic energy: 25 (59% Bi), 35 (69% Bi), 36 (77% Cu), 40 (90% Cu), 42 (76% Bi), 43 (68% Bi), 45 (82% Bi), 47 (64% Cu), 48 (64% Bi), 49 (48% Bi), 54 (44% Cu), 55 (51% Cu), 57 (65% Cu), 60 (75% Cu), 60 (83% Cu), 61 (87% Cu), 62 (69% Cu), 65 (72% Cu), 65 (60% Cu), 66 (61% Cu), 67 (75% Cu), 69 (61% Bi), 70 (58% Cu), 72 (83% Cu), 75 (72% Cu), 76 (54% Cu), 80 (64% Cu), 84 (75% Cu), 84 (74% Cu), 86 (76% Cu), 90 (85% Cu), 100 (83% Cu), 104 (79% Cu), 105 (79% Cu), 110 (79% Cu), 119 (72% Cu), 125 (60% Cu), 131 (70% Cu), 135 (85% Cu), 143 (87% Cu), 145 (85% Cu), 147 (80% Cu), 155 (76% Cu), 158 (78% Cu), 160 (76% Cu), 212 (82% S), 214 (71% S), 216 (77% S), 217 (67% S), 229 (75% S), 232 (70% S), 233 (65% S), 233 (71% S), 236 (76% S), 241 (76% S), 247 (83% S), 250 (69% S), 258 (81% S), 259 (87% S), 265 (75% S), 266 (79% S), 268 (90% S), 272 (86% S), 275 (91% S), 282 (85% S), 288 (91% S), 290 (87% S), 302 (91% S), 311 (91% S), 312 (80% S), 316 (79% S), 323 (88% S), 324 (89% S), 327 (82% S), 327 (85% S), 338 (85% S), 339 (91% S), 352 (85% S), 353 (85% S), 354 (85% S), 357 (82% S). In a polar crystal these are the transverse frequencies.", "Each element's frequency in cm⁻¹, if one of its atoms moved in every primitive cell, all in step, with the other atoms held, as a root mean square over sites and directions: Bi 89, Cu 142 and S 262. The root mean square of all the frequencies at Γ, with the three acoustic ones as zero, is 198 cm⁻¹."]}, "run_times": {"this_calculation": ["VASP, AM05 forces in one displaced cell for Γ phonons, 42 runs (28 atoms, 48 k-points): 5.9 to 11 min each on 16 vCPUs, summing to 5.9 h."]}}